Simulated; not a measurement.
{"formula": "CaSn4Se5", "space_group": "Immm", "property": "electronic permittivity and Born charges", "method": {"name": "HSE06 perturbation theory, with the ions held, on the structure from r²SCAN+rVV10", "program": "dft", "known_error": "In our tests of HSE06 on 19 crystals without moments, the electronic permittivity was typically 2% from the measured one, and at worst 35% too low."}, "notes": ["The values leave out spin–orbit coupling."], "caution": "Some of these results are doubtful; see the notes after them.", "structure": {"cell": {"a": 4.233, "b": 5.978, "c": 21.226}, "sites": [["Ca", "2a", 0, 0, 0], ["Sn", "4i", 0, 0, 0.2006], ["Sn", "4i", 0, 0, 0.4007], ["Se", "2d", 0.5, 0, 0.5], ["Se", "4j", 0.5, 0, 0.0978], ["Se", "4j", 0.5, 0, 0.2999]], "relaxed_in": "r²SCAN+rVV10", "starting_structure": "a calculated one from the Alexandria database"}, "values": {"electronic_permittivity": null, "refractive_index": null, "principal_refractive_indices": null, "birefringence": null, "reflectance_below_the_gap": null, "electronic_polarisability_Å3_per_formula_unit": null, "electronic_permittivity_tensor": null, "born_charges_e": null}, "ground_state": {"method": "r²SCAN+rVV10", "program": "dft", "energy_above_hull_meV_per_atom": 51, "magnetic_order": "none"}, "notes_on_the_results": {"notes": ["The numbers that follow are only as calculated, and are too unsure to count as results. The response to a field didn't converge with the k-points of our usual mesh, and no finer one was run.", "Electronic permittivity ε∞, with the ions held: 18.82 along a, 24.96 along b and 20.02 along c, with a mean of 21.27. Well below the gap and above the vibrations, the mean gives a refractive index of 4.612, and the birefringence is 0.657.", "Born charges in e, as means over directions: Ca +2.29 (principal values +1.58, +2.07 and +3.21), Sn1 +4.73 (principal values +3.59, +4.93 and +5.66), Sn2 +5.44 (principal values +4.75, +5.55 and +6.02), Se1 −4.13 (principal values −5.95, −5.31 and −1.13), Se2 −4.54 (principal values −6.36, −3.66 and −3.59), Se3 −4.71 (principal values −5.54, −4.87 and −3.71).", "Where the gap without exact exchange is narrow or closed, as it is here, HSE06's electronic permittivity can be far off.", "The structure's stability wasn't tested in HSE06. In r²SCAN+rVV10 a vibration at Γ is imaginary, at 30i cm⁻¹.", "The remaining notes are on the crystal's structure and ground state.", "In r²SCAN+rVV10, a gap as narrow as this crystal's is often half the real one, or less."]}, "run_times": {"this_property": ["HSE06 single point (10 atoms, 25 k-points): 20 s on 16 vCPUs (Intel Xeon).", "HSE06 DFPT permittivity and Born charges with their ground state (10 atoms, 25 k-points): 23 min on 16 vCPUs (Intel Xeon).", "Together these used 6.3 vCPU-hours."]}}